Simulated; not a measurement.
{"formula": "TmNiIn", "space_group": "P-62m", "property": "relaxed structure and formation energy", "method": {"name": "r²SCAN", "program": "our DFT code", "known_error": "On compounds of trivalent lanthanides with 4f in the core in our tests, it missed measured volumes by 1.5% and five formation enthalpies by 0.1 eV per atom on average. Its competing phases and elements may have used one too. Put on one zero, their energies agreed within 0.13 meV per atom in nine of ten, but about one magnetic run in fifty ended in another state."}, "notes": ["A learned potential took the relaxation's first steps, and DFT finished it. No distortion of lower symmetry was looked for, except any that an order of spins or orbitals brings, so the crystal may be unstable against one.", "The hull is built from a list of measured and predicted phases of these elements, in the same method. Most of those were relaxed by a learned potential and then loosely by DFT, which in a few left the potential's cell as it was.", "The states at the Fermi level are averaged over about 0.1 eV.", "A label such as Ni1 counts that element's sites, in the structure's order.", "Tm is calculated as trivalent, with its 4f electrons held in the core, so their moment and levels are left out. Its PAW file is pslibrary's, regenerated with an added f projector that was set by agreement with VASP.", "Holding 4f in the core leaves false steps in formation energy from one lanthanide to the next. The energy above the hull mostly cancels these steps. A frozen 4f shell overstates the lanthanides' contraction. In our r²SCAN tests against measured cells, insulators' volumes were typically 2% too large with Pr or Nd and 1 to 2% too small with Dy to Tm, against 0.5% too large with Y, La or Lu."], "values": {"formation_energy_eV_per_atom": -0.569, "energy_above_hull_meV_per_atom": 6, "band_gap_eV": 0.0, "states_at_fermi_level_per_eV_per_atom": 0.8, "unenhanced_sommerfeld_coefficient_mJ_per_K2_per_mol_of_atoms": 1.89, "density_g_per_cm3": 9.86, "volume_Å3_per_atom": 19.22, "magnetic_order_without_4f_moments": "none", "dimensions_of_bonding": 3, "is_polar": false, "nearest_neighbours_Å": {"Ni–In": 2.64, "Tm–Ni": 2.89}, "neighbours": {"Tm": "5 Ni (4 at 2.89 and 1 at 3.02 Å), 6 In (2 at 3.07 and 4 at 3.22 Å) and 2 Tm at 3.69 Å", "Ni1": "6 In at 2.64 Å and 3 Tm at 3.02 Å", "Ni2": "3 In at 2.78 Å and 6 Tm at 2.89 Å", "In": "4 Ni (2 at 2.64 and 2 at 2.78 Å) and 6 Tm (2 at 3.07 and 4 at 3.22 Å)"}, "shortest_distances_of_other_pairs_Å": {"In–In": 3.27, "Ni–Ni": 3.69}, "lowest_mixture_of_other_formulas": [{"formula": "Tm3Ni2In4", "space_group": "P-6", "share_of_atoms": 0.5, "formation_energy_eV_per_atom": -0.598, "structure_is_by_analogy": true}, {"formula": "Tm2Ni2In", "space_group": "Cmmm", "share_of_atoms": 0.278, "formation_energy_eV_per_atom": -0.595, "structure_is_from": "the Materials Project"}, {"formula": "TmNi2In", "space_group": "Pmma", "share_of_atoms": 0.222, "formation_energy_eV_per_atom": -0.5, "structure_is_by_analogy": true}], "energy_above_that_mixture_meV_per_atom": 6}, "structure": {"cell": {"a": 7.36, "c": 3.687}, "sites": [["Tm", "3f", 0.4098, 0, 0], ["Ni", "1a", 0, 0, 0], ["Ni", "2d", "1/3", "2/3", 0.5], ["In", "3g", 0.7436, 0, 0.5]], "relaxed_in": "r²SCAN", "before_relaxation": {"source": "a calculated one from the Materials Project", "space_group": "P-62m", "cell": {"a": 7.495, "c": 3.662}, "sites": [["Tm", "3f", 0.4102, 0, 0], ["Ni", "1a", 0, 0, 0], ["Ni", "2d", "1/3", "2/3", 0.5], ["In", "3g", 0.7422, 0, 0.5]]}}, "measured": ["The measured magnetic order of its Tm atoms is antiferromagnetic, in an incommensurate pattern, by neutron diffraction, on a polycrystal, at low temperature (Baran et al., Journal of Magnetism and Magnetic Materials, 2010). The calculation holds the 4f electrons of Tm in the core, and so leaves out their moments.", "The measured Néel temperature of its Tm atoms is 2.5 K, on a polycrystal (Baran et al., Journal of Magnetism and Magnetic Materials, 2010). The calculation holds the 4f electrons of Tm in the core, and so leaves out their moments.", "The measured direction of the moments of its Tm atoms is in the hexagonal basal plane, perpendicular to the 3.7 Å axis, by neutron diffraction, on a polycrystal (Baran et al., Journal of Magnetism and Magnetic Materials, 2010). The calculation holds the 4f electrons of Tm in the core, and so leaves out their moments.", "The measured effective moment of the f ion is 7.5 μB, from the magnetic susceptibility, on a polycrystal (quoted by Kaczorowski and Szytuła, Acta Physica Polonica A, 2015).", "A real order can be non-collinear, or repeat over a longer distance than any of the few arrangements that are calculated."], "notes_on_the_results": {"notes": ["The formation energy is relative to hcp Tm (taken without spin, though weak 5d moments would lower it by about 25 meV per atom), ferromagnetic fcc Ni and tetragonal In.", "Another structure of this formula, one from Alexandria in space group Pmma, lies 5 meV per atom below the crystal. That structure has a formation energy of −0.574 eV per atom and 19.4 Å³ per atom, and is listed with 18 atoms in its primitive cell. On its own mesh of k-points, that structure's gap is zero in r²SCAN.", "The relaxed crystal is itself among the listed phases, one from the Materials Project, and the Materials Project or the COD lists a sample in its space group.", "No lower state came from starting with parallel spins."]}, "run_times": {"relaxation_and_ground_state": ["Our DFT code, r²SCAN single point, 5 runs (9 atoms): from 11 s (250 k-points, light settings) to 28 s (250 k-points, spin-polarised, light settings) on 4 vCPUs (AMD EPYC), summing to 1.9 min.", "Our DFT code, r²SCAN relaxation (9 atoms, 250 k-points, 8 steps): 41 s on 4 vCPUs (AMD EPYC).", "Our DFT code, r²SCAN relaxation (9 atoms, 637 k-points, 6 steps): 17 s on 16 vCPUs (AMD EPYC).", "Our DFT code, r²SCAN single point with band energies (9 atoms, 297 k-points, bands at 132 k-points): 15 s on 16 vCPUs (AMD EPYC).", "Together these used 19 vCPU-minutes."]}}